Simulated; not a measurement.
{"formula": "SrIrSbO6", "space_group": "P-31c", "property": "altermagnetism and spin splitting", "method": {"name": "r²SCAN", "program": "dft", "known_error": "Its classing of a given order agreed with a second analysis for all 137 antiferromagnets in our tests, so it is as sure as the calculated order and structure."}, "notes": ["These values belong to the calculated collinear order, which may well not be the real one, and another order would have others.", "The values leave out spin–orbit coupling.", "The remaining notes are on the crystal's structure and ground state.", "With spin–orbit coupling a gap in r²SCAN is usually too narrow, so it needn't be nearer the real one than the gap without.", "The magnetic orders were compared without spin–orbit coupling, which is strong on Ir, and can change which is lowest.", "r²SCAN can choose the wrong magnetic order, or give one to a crystal that really has none."], "caution": "The crystal's structure or ground state is in some doubt; see the notes after the results.", "structure": {"cell": {"a": 5.274, "c": 10.719}, "sites": [["Sr", "2b", 0, 0, 0], ["Ir", "2c", "1/3", "2/3", 0.25], ["Sb", "2d", "2/3", "1/3", 0.25], ["O", "12i", 0.0047, 0.3797, 0.148]], "relaxed_in": "r²SCAN", "starting_structure": "a calculated one from the Alexandria database"}, "values": {"is_altermagnet": false, "largest_spin_moment_within_a_sphere_μB": 0.85}, "ground_state": {"method": "r²SCAN", "program": "dft", "energy_above_hull_meV_per_atom": 34, "magnetic_order": "antiferromagnetic", "kind_of_order_is_decided_in_this_method": false}, "notes_on_the_results": {"notes": ["In the calculated order, spins are parallel out to 5.27 Å, and opposed in all of the Ir–Ir pairs at 6.16 Å and in all at 8.11 Å. The real crystal's pattern can be another.", "It isn't an altermagnet, since an inversion takes one spin's atoms to the other's, which makes the two spins' bands the same at every k-point. None of the orders that were searched is one.", "The remaining notes are on the crystal's structure and ground state.", "The magnetic order is undecided, since the lowest states are too close to rank with confidence.", "Without a U, the gap in r²SCAN of a compound with moments on an open d shell can be several times too narrow.", "By the formula's charges, its Ir has four 5d electrons, and in an octahedron spin–orbit coupling usually leaves such an ion with no moment (J = 0). So the real crystal may well have no moments on Ir, and no order of them. In our tests K₂OsBr₆ and Ba₂YIrO₆ kept their moments even with the coupling, though both are really non-magnetic (Warzanowski et al., doi:10.1103/PhysRevB.108.125120, 2023; and Hammerath et al., arXiv:1707.06027, 2017)."]}}